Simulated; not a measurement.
{"property": "adsorption energy", "adsorbate": "TaCl5", "adsorbate_name": "tantalum pentachloride", "adsorbate_formula": "Cl5Ta", "surface": "W(110), with half a layer of O in threefold hollows (2×1)", "series": ["Adsorption of compounds of Ta on W(110), with half a layer of O in threefold hollows (2×1), changing the ligands", "Adsorption of the compounds MCl5 on W(110), with half a layer of O in threefold hollows (2×1), changing the central atom M", "Adsorption of TaCl5 on metals with adsorbed O, changing the metal, with its usual cover of O"], "definition": "The energy of the slab with one adsorbate, less those of the relaxed clean slab and the free adsorbate, so that a negative one means binding. It has no zero-point, thermal or spin–orbit term.", "method": "Plane-wave PAW DFT, with a dipole correction and Gaussian smearing of 0.2 eV, extrapolated to none. r²SCAN+rVV10 relaxed the slabs at a cutoff of 570 eV with a Γ-centred 3×3 mesh. rev-vdW-DF2 and vdW-DF2 each relaxed the lowest structure and its references again, with no search of its own (so a looser form may be lower in it) and with the slab scaled to its own lattice, at 510 eV (570 for vdW-DF2). The free adsorbate is in a box, at Γ with 0.01 eV of smearing. The DFT code's cutoffs are the middle of a smooth edge, and its single points have its search for lower electronic states. The slab's runs have no spin.", "slab": "The slab was cut from the bulk crystal, with 4 atomic layers. The lowest 2 are held at the bulk's places. Its cell has 64 W and 8 O, and one adsorbate on one side, which is 0.88 per nm².", "search": "The learned potential PET-MAD with D3 and another learned potential proposed poses from 208 starts and 48 further moves. DFT took a few steps in 17 trials, and went on to relax 6. The search was for the whole molecule, and didn't look for its reactions, whose products may lie much lower. Starts were put in contact, so a barrier may lie between the gas and a structure here.", "known_errors": "This sort of face wasn't checked against measurements. On others r²SCAN+rVV10 mostly bound small adsorbates too strongly, with mean errors of 23% for atoms, radicals and CO on bare metals, 31% for other molecules there and 41% on bare conducting compounds. Against the RPA on its own structures, on Cu, Ru, Mo and TiN, r²SCAN+rVV10 bound molecules more strongly by 0.42 eV on average (44%, in 38 cases), and atoms and radicals by 0.45 eV (12%, in 17). rev-vdW-DF2 did so by 21% and 13%. In 70 random cases, two searches that were at least as thorough as this one differed by over 0.05 eV in five (by up to 1.2 eV, or about 50%), and in a sixth only one of them found a minimum with the molecule whole. So a lower structure is missed in a few per cent or more. In 25 cases, 1.3 to 2 times the area moved the energy by 0.02 eV on average (1%), and 0.19 at most. On ten metallic faces two more held layers moved CO's and O's energies by 0.06 eV on average (2%), and by 0.13 at most.", "adsorption_energy_eV": {"r²SCAN+rVV10": -1.74, "rev-vdW-DF2": -1.42, "vdW-DF2": null}, "why_null": {"vdW-DF2": "It didn't keep this form in that functional. It is split into Cl4Ta (bonded to the surface's O and W) and Cl (bonded to the surface's W). Within the adsorbate 1 Ta–Cl bond opened. Within the slab 1 W–O bond opened."}, "agreement": "The 2 functionals agree on the sign. They span 0.32 eV, or 18% of r²SCAN+rVV10's value.", "lower_product_from_another_start": {"about": "So in r²SCAN+rVV10 the whole adsorbate is at best metastable. The barrier to this wasn't calculated and may be high, and other products may lie lower.", "binding": "It is split into Cl3Ta (bonded to the surface's O and W) and 2 × Cl (bonded to the surface's W). Within the adsorbate 2 Ta–Cl bonds opened.", "energy_from_the_same_zero_eV": {"r²SCAN+rVV10": -3.07, "rev-vdW-DF2": -2.6, "vdW-DF2": -1.5}}, "log10_of_the_desorption_rate_per_s": {"about": "Only an estimate, which takes the binding energy for the barrier. Its prefactor of 1e16 per second is assumed, and could be off by two or three powers of ten. Each 0.1 eV of error in the energy is about another, and r²SCAN+rVV10 mostly binds too strongly, so the true rate is probably higher, and may lie outside the range. A reaction may come first.", "150 °C": {"r²SCAN+rVV10": -5, "range_over_the_functionals": [-5, -1]}, "300 °C": {"r²SCAN+rVV10": 1, "range_over_the_functionals": [1, 4]}}, "in_r²SCAN+rVV10": {"geometry": {"about": "A bond here is a distance within 0.4 Å of the sum of two covalent radii, or 0.3 Å with H.", "binding": "Its Ta is bonded to 1 O of the surface; 2 of its Cl are each bonded to 2 W of the surface.", "bonds_to_the_surface": {"adsorbate Ta (which had bonds to 5 Cl) to surface O (which had bonds to 3 W)": {"ang": [2.0], "bond_index_ICOBI": [0.7]}, "adsorbate Cl (which had bonds to 1 Ta) to surface W (which had 2 O among its neighbours)": {"ang": [2.6, 2.77], "bond_index_ICOBI": [0.28, 0.19]}, "adsorbate Cl (which had bonds to 1 Ta) to surface W (which had 1 O among its neighbours)": {"ang": [2.68, 2.75], "bond_index_ICOBI": [0.22, 0.18]}}, "height_of_its_lowest_Cl_over_the_outermost_O_ang": 1.11, "its_most_changed_bonds_free_and_adsorbed_ang": {"Ta–Cl": [[2.267, 2.643], [2.319, 2.546], [2.319, 2.294], [2.267, 2.255]]}, "largest_move_in_the_slab_but_for_H_ang": {"O": 0.27}, "shortest_distance_to_its_periodic_images_ang": 7.39}, "parts_of_the_energy_eV": {"straining_the_slab": 0.57, "straining_the_adsorbate": 1.94, "joining_the_two_in_those_shapes": -4.25}, "rVV10's_term_within_the_whole_eV": -0.8, "bader_charges_e": {"net_on_the_adsorbate's_atoms": -0.13, "at_its_closest_bonds_before_and_after": {"adsorbate Ta (which had bonds to 5 Cl)": [2.56, 2.58], "surface O (which had bonds to 3 W)": [-1.14, -1.26], "surface W (which had 1 O among its neighbours)": [0.38, 0.52], "adsorbate Cl (which had bonds to 1 Ta)": [-0.5, -0.61]}}, "dipole_of_the_free_adsorbate_debye": 0.01, "work_function_clean_and_covered_eV": [5.13, 4.95], "d_band_centre_of_the_clean_site_from_the_fermi_level_eV": {"W": -0.11}, "vibrations": {"about": "Harmonic and unscaled. The slab is fixed but for atoms bonded to the adsorbate (unless 6.5 or more times as heavy as their partner), so some modes are partly the slab's. The zero-point change is with all of it fixed. The adsorbed list has only modes with over 12% of their kinetic energy on the adsorbate, so it may lack the Ta–O stretching against the surface, in which mostly the slab's lighter atom moves. Modes against the surface are rough, and those under 100 cm⁻¹ aren't listed.", "free_per_cm": [406, 405, 405, 365, 332, 188, 187, 167, 141, 141], "adsorbed_per_cm": [398, 388, 374, 226, 218, 196, 186, 178, 172, 167, 162, 160, 154, 144, 141, 140, 132, 130, 125, 121, 117, 113], "change_of_zero_point_energy_on_adsorption_eV": 0.02}, "structure": {"about": "In Å, from the slab's nearest atom, with z along the outward normal.", "cell_ang": [[10.951, 0.0, 0.0], [-3.65, 10.325, 0.0], [0.0, 0.0, 29.0]], "adsorbate": ["Ta 0.55 0.08 1.92", "Cl -0.21 -1.94 2.57", "Cl 1.77 2.19 0.89", "Cl -1.28 1.30 2.46", "Cl 1.76 0.64 3.79", "Cl 2.75 -0.86 1.05"], "nearest_atoms_of_the_slab": ["O 0.00 0.00 0.00", "W 0.48 1.79 -1.34", "W 3.12 1.85 -1.40", "W 4.00 -0.75 -1.39", "W 1.38 -0.84 -1.36", "O 0.85 -2.56 -0.28", "O -0.97 2.71 -0.25", "O 4.61 2.68 -0.23", "O 5.50 0.09 -0.24", "W 2.19 4.46 -1.46", "W 2.29 -3.44 -1.42", "O 3.62 5.24 -0.25", "W -0.45 4.33 -1.41"]}}, "as_the_other_functionals_relaxed_it": {"rev-vdW-DF2": {"lattice_longer_by_percent": 0.3, "bond_from_its_Ta_to_O_ang": 2.02}}, "orbital_levels_from_the_vacuum_eV": {"about": "An empty level within 1.2 eV of the vacuum is left out.", "r²SCAN+rVV10": {"free_adsorbate": {"highest_filled": -8.12, "lowest_empty": -4.33}}}, "runs_below": "They are those on the slab with its adsorbate, and any that ran out of memory. The references' had like inputs, and are left out with their warnings. The first steps were stopped after six on purpose, which the DFT code can call a failure.", "run_times": ["relaxations with a learned potential, and not DFT (78 atoms): 19 s on one shared H100.", "search for poses with the learned potential PET-MAD-S 1.6.0 and D3 (78 atoms): 1,064 s on 16 vCPUs (AMD EPYC).", "r²SCAN+rVV10 first steps from several poses in the DFT code, 5 runs (78 atoms): 699 to 3,583 s each on 8 vCPUs (AMD EPYC, Intel Xeon).", "r²SCAN+rVV10 relaxation, 6 runs (78 atoms): 176 to 4,179 s each on 8 vCPUs (AMD EPYC, Intel Xeon).", "r²SCAN+rVV10 forces at displaced structures, for vibrations, in the DFT code (78 atoms): 5,070 s on 16 vCPUs (AMD EPYC).", "r²SCAN+rVV10 single point, 2 runs (78 atoms): 235 to 417 s each on 16 vCPUs (AMD EPYC).", "run in the DFT code that needed more memory, 3 runs: 108 to 581 s each on 8 vCPUs (AMD EPYC, Intel Xeon).", "rev-vdW-DF2 relaxation, 2 runs (78 atoms): 279 to 660 s each on 8 vCPUs (AMD EPYC, Intel Xeon).", "rev-vdW-DF2 single point, 2 runs (78 atoms): 78 to 88 s each on 16 vCPUs (Intel Xeon).", "vdW-DF2 relaxation, 2 runs (78 atoms): 1,025 to 2,337 s each on 16 vCPUs (Intel Xeon).", "vdW-DF2 single point, 2 runs (78 atoms): 84 to 157 s each on 16 vCPUs (AMD EPYC, Intel Xeon)."]}